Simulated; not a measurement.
{"formula": "Zr5Sn3Si", "space_group": "P6_3/mcm", "property": "optical response and colour of a metal", "method": {"name": "r²SCAN", "program": "dft", "known_error": "In our tests on 21 metals, its reflectance near 633 nm missed the measured one by 4 percentage points in the median, but by 19 to 28 in copper, TiN and AuAl₂, and in an earlier test by 38 in VN."}, "notes": ["The spectrum is that of independent particles, without local fields or spin–orbit coupling. The free electrons' damping isn't calculated, but taken as 0.1 eV. The transitions between bands are smeared by 0.1 eV, and their lifetimes, which would smooth peaks and dips, are left out.", "A reflectance is a flat surface's at normal incidence, and the colour is that of its mirror reflection in daylight. They and ε are means over polarisations. The film is free-standing and has that mean ε, and the sunlight is AM1.5G. The sphere is far smaller than the wavelength, and a value for a range is a mean over photon energy.", "The lowest plasmon is taken as the first energy at which ε₁ rises through zero with an ε₂ under 2, or under 5 if that zero is sharp. The strongest peak of energy loss can lie far higher. Over 8 eV ε₁ often grazes zero, so the plasmon can be many eV wide, and another zero could have counted. Its energy hasn't been tested against measurement."], "structure": {"cell": {"a": 8.677, "c": 5.875}, "sites": [["Zr", "4d", "1/3", "2/3", 0], ["Zr", "6g", 0.2575, 0, 0.25], ["Sn", "6g", 0.6051, 0, 0.25], ["Si", "2b", 0, 0, 0]], "relaxed_in": "r²SCAN", "starting_structure": "a calculated one from the Materials Project"}, "values": {"unscreened_plasma_energy_of_free_electrons_eV": 2.83, "least_unscreened_plasma_energy_over_polarisations_eV": 2.17, "polarisation_of_plasmon_and_onset": "along c", "lowest_plasmon_eV": 17.0, "interband_onset_eV": null, "reflectance_percent": {"450 nm": 46, "550 nm": 50, "633 nm": 53, "650 nm": 52}, "permittivity_at_633_nm": {"ε1": 5.9, "ε2": 23}, "interband_ε2": {"0.5 eV": 44, "0.75 eV": 27, "1 eV": 24, "1.25 eV": 18, "1.5 eV": 22, "2 eV": 23, "3 eV": 13, "5 eV": 11}, "colour_CIELAB": {"L*": 76, "a*": 1, "b*": 5, "C*": 5}, "sunlight_absorbed_by_an_opaque_piece_percent": 48, "daylight_through_a_10_nm_film_percent": 24, "width_of_hyperbolic_range_eV": 0.0, "absorption_of_a_small_sphere_in_water_um2_per_um3": {"400 to 700 nm": 14, "700 to 1350 nm": 5.0}, "mean_interband_ε2_from_800_to_2500_nm": 25}, "ground_state": {"method": "r²SCAN", "program": "dft", "energy_above_hull_meV_per_atom": 0, "magnetic_order": "none"}, "notes_on_the_results": {"notes": ["The free electrons' plasma energy is 2.83 eV (2.2 across c and 3.8 along c). The plasmon is given for light polarised along c, where the crystal conducts best. That polarisation's ε₁ first rises through zero at 1.14 eV, but with an ε₂ of 21 that is too damped to count as a plasmon. The lowest zero that is sharp, or has little loss, is the plasmon at 17.00 eV.", "Up to 8 eV, the mean ε₂ of the transitions between bands has a local peak of 23 at 1.9 eV. For light polarised along c, the ε₂ of the transitions between bands is already over 1 at 0.3 eV, the lowest energy that is looked at, so no onset is given. A clear window, in which it stays under 1 just above the plasmon, is looked for only where the plasmon lies under 5 eV.", "The absorption of a small sphere of it in water has no strong, clear peak between 0.5 and 5 eV, but rises to 46 μm² per μm³ by 5 eV. The sphere's plasmon needs ε₁ near −3.5 and a small ε₂.", "From 3.87 eV to 4.56 eV, ε₁ is negative for one polarisation and positive for another, and that is the widest of several such stretches. But to count as hyperbolic it has to be larger in size than ε₂ in both, and no such range is 0.05 eV wide. Within that stretch it comes nearest at 4.04 eV, where ε is 3.6 + 12i across c and −1.4 + 13i along c."]}, "run_times": {"this_property": ["r²SCAN single point with independent-particle optics (18 atoms, 200 k-points, 159 empty bands): 69 min on 4 vCPUs (AMD EPYC)."]}}